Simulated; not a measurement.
{"material": "AlN with Zn on 8.33% of the cation sites and Hf on 8.33% of the cation sites, as a (0001) film at +1% biaxial strain", "series": ["AlN with 4 X on cation sites and 4 Hf on cation sites, in a cell of 48 formula units, as a film at +1% strain: the element X changes", "AlN with 4 Zn on cation sites and 4 X on cation sites, in a cell of 48 formula units, as a film at +1% strain: the element X changes", "AlN with 4 Zn on cation sites and 4 Hf on cation sites, in a cell of 48 formula units, as a film: the strain changes", "AlN with n Zn on cation sites and n Hf on cation sites, in a cell of 48 formula units, as a film at +1% strain: the number n changes"], "method": "Plane-wave PAW DFT in our DFT code, with static nuclei, in a neutral periodic cell of 48 formula units, Al40Zn4Hf4N48. Structures were searched with the learned potential PET-MAD, which also proposed the steps, and relaxed on r²SCAN+rVV10's forces at the k-point (¼, ¼, ¼). Values in r²SCAN, PBEsol and LDA are each relaxed again in that functional, on its own lattice, and HSE06's are single points on the r²SCAN+rVV10 structures. Energies, gaps and charges are taken on four k-points that include Γ, after a search for lower electronic states, which also tries spin in the main method, and in the others if the gap is narrow. A gap is between the last filled and the first empty level there, a defect's included. The smooth cutoff is centred at 570 eV, or 510 eV in HSE06. The film is a bulk cell with no surfaces, whose plane is held at this strain from the same composition's stress-free wurtzite phase (positive is tensile). Its height is free. The cations are in one fixed quasi-random arrangement. Coordinations are Hoppe's effective ones, with their weighted bond lengths. The layered structure is the wurtzite's own cell, relaxed with each column's mean buckling held at zero, so it needn't be a minimum. Two cells' levels are lined up by the mean electrostatic potential at their N atoms. There is no vibrational, surface or interface energy.", "known_errors": ["The checks against measurements give mean differences, for r²SCAN+rVV10 unless another method is named. Our marks were set beforehand. A value's is in brackets, and changes between compositions or stresses have to be within 50% of their size, with 80% going the right way.", "The lattice constant a, against AlScN and GaScN films: 0.8% off on 13 values (mark 1%); the changes are 31% off; 9 of 9 go the right way. This met our marks.", "The ratio c/a, against AlScN, AlBN, GaScN and ZnMgO films: 0.9% off on 20 values (mark 1.5%); the changes are 33% off; 12 of 12 go the right way. This met our marks.", "The HSE06 gap, against AlScN, AlBN, AlYN and ZnMgO films: 12% off on 13 values (mark 10%); the changes are 39% off; 7 of 8 go the right way. This missed our marks.", "The dopant's share past which rock salt is lower than wurtzite, against where it first appears in films: 33% off on 4 values (mark 25%). This missed our marks. It's 49% against 35 to 40% in AlScN, 37% against 58% in ZnMgO, and 19% against 30% in AlCrN.", "Other dopants weren't checked, nor the effects of vacancies or strain.", "VASP's r²SCAN+rVV10 differs by 1% on 7 energies (of 339 meV per formula unit on average).", "In undoped crystals, on 33 energies (of 350 meV per formula unit on average), the differences from the RPA are 3% for r²SCAN+rVV10, 5% for r²SCAN, 9% for PBEsol, 6% for LDA and 4% for HSE06.", "A doped cell's stress-free phases are searched twice, the second time harder. So a lower form may remain.", "Another quasi-random arrangement of the dopants changed 36 energies between phases by 5% on average, and 27 meV per formula unit at most."], "energy_over_the_wurtzite_phase_meV_per_formula_unit": {"layered hexagonal (held flat)": {"r²SCAN+rVV10": 290.7, "r²SCAN": 296.8, "PBEsol": 257.4, "LDA": 261.8, "HSE06": 291.9, "methods_agree_on_the_sign": "yes"}}, "lowest_of_these": {"r²SCAN+rVV10": "wurtzite", "r²SCAN": "wurtzite", "PBEsol": "wurtzite", "LDA": "wurtzite", "HSE06": "wurtzite"}, "changes": {"from": "AlN with Zn on 8.33% of the cation sites and Hf on 8.33% of the cation sites, as a (0001) film at 0% biaxial strain", "the layered hexagonal (held flat) phase's energy over the wurtzite phase's, in meV per formula unit": {"r²SCAN+rVV10": -67.1, "r²SCAN": -65.6, "PBEsol": -65.2, "LDA": -68.3, "HSE06": -65.9, "methods_agree_on_the_sign": "yes"}, "the wurtzite phase's gap, in eV": {"r²SCAN+rVV10": -0.01, "r²SCAN": -0.01, "PBEsol": -0.02, "LDA": -0.02, "HSE06": -0.02, "methods_agree_on_the_sign": "too close to tell"}, "the wurtzite phase's last filled and first empty levels, in eV": {"HSE06": [0.08, 0.06]}}, "phases": {"wurtzite": {"search": "PET-MAD relaxed 17 starts, of which 17 kept this phase, and r²SCAN+rVV10 refined 1.", "r²SCAN+rVV10": {"a_A": 3.193, "c_A": 4.97, "c_over_a": 1.556, "mean_u": 0.3887, "least_and_most_buckling_of_a_column_A": [0.32, 0.62], "volume_per_cation_site_A3": 21.94, "by_element": {"Al": {"coordination": 4.0, "bond_A": 1.903, "bader_charge_e": 2.5}, "Zn": {"coordination": 3.9, "bond_A": 2.047, "bader_charge_e": 1.09}, "Hf": {"coordination": 4.0, "bond_A": 2.046, "bader_charge_e": 2.34}, "N": {"coordination": 3.9, "bond_A": 1.92, "bader_charge_e": -2.37}}, "mean_stress_in_the_plane_GPa": 4.1}, "r²SCAN": {"a_A": 3.197, "c_A": 4.979}, "PBEsol": {"a_A": 3.201, "c_A": 4.971}, "LDA": {"a_A": 3.175, "c_A": 4.93}, "gap_eV": {"r²SCAN+rVV10": 2.9, "r²SCAN": 2.93, "PBEsol": 2.49, "LDA": 2.47, "HSE06": 3.72}}, "layered hexagonal (held flat)": {"r²SCAN+rVV10": {"a_A": 3.193, "c_A": 4.468, "c_over_a": 1.399, "mean_u": 0.5, "least_and_most_buckling_of_a_column_A": [0.0, 0.0], "volume_per_cation_site_A3": 19.73, "by_element": {"Al": {"coordination": 3.6, "bond_A": 1.856, "bader_charge_e": 2.52}, "Zn": {"coordination": 3.7, "bond_A": 1.968, "bader_charge_e": 1.13}, "Hf": {"coordination": 4.3, "bond_A": 2.022, "bader_charge_e": 2.33}, "N": {"coordination": 3.6, "bond_A": 1.873, "bader_charge_e": -2.39}}, "mean_stress_in_the_plane_GPa": -22.1}, "r²SCAN": {"a_A": 3.197, "c_A": 4.484}, "PBEsol": {"a_A": 3.201, "c_A": 4.465}, "LDA": {"a_A": 3.175, "c_A": 4.42}, "gap_eV": {"r²SCAN+rVV10": 2.54, "r²SCAN": 2.57, "PBEsol": 2.1, "LDA": 2.05, "HSE06": 3.29}, "last_filled_and_first_empty_levels'_shifts_from_the_wurtzite_phase_eV": {"HSE06": [0.87, 0.44]}}}, "r²SCAN+rVV10_structure_of_the_wurtzite_phase": {"cell_A": [[9.579, 0.0, 0.0], [0.0, 11.061, 0.0], [0.0, 0.0, 9.94]], "fractional_positions": {"Al": "0.9994 0.9999 0.9987; 0.1658 0.2467 0.9988; 0.0019 0.1614 0.2513; 0.1649 0.4080 0.2494; 0.9995 0.9991 0.5023; 0.1643 0.2446 0.5025; 0.0000 0.1655 0.7501; 0.1637 0.4123 0.7535; 0.0053 0.5028 0.9946; 0.1602 0.7557 0.9943; 0.0021 0.6728 0.2542; 0.1636 0.9251 0.2520; 0.9974 0.5006 0.5075; 0.1623 0.7584 0.5051; 0.0003 0.6682 0.7497; 0.1659 0.9201 0.7510; 0.3329 0.0007 0.9970; 0.5010 0.2473 0.9989; 0.3321 0.1665 0.2503; 0.5002 0.4028 0.2473; 0.5027 0.2427 0.5023; 0.3341 0.1641 0.7507; 0.3326 0.4924 0.9981; 0.4994 0.7563 0.9895; 0.5000 0.9294 0.2546; 0.5012 0.7588 0.5093; 0.4993 0.9207 0.7511; 0.8326 0.2438 0.9937; 0.6659 0.1594 0.2519; 0.6687 0.9986 0.5011; 0.8335 0.2453 0.5055; 0.6652 0.1648 0.7508; 0.8347 0.4157 0.7549; 0.6619 0.4981 0.9891; 0.8386 0.7538 0.9934; 0.8363 0.9233 0.2524; 0.6713 0.4979 0.5115; 0.8366 0.7530 0.5072; 0.6689 0.6689 0.7519; 0.8344 0.9186 0.7514", "Zn": "0.3319 0.0025 0.5030; 0.5013 0.4094 0.7527; 0.3312 0.6709 0.7555; 0.6671 0.9998 0.9999", "Hf": "0.3277 0.6700 0.2258; 0.3344 0.4974 0.4982; 0.8372 0.4126 0.2407; 0.6684 0.6731 0.2449", "N": "0.9995 0.0024 0.1911; 0.1622 0.2472 0.1911; 0.9980 0.1653 0.4429; 0.1519 0.4114 0.4403; 0.9991 0.0024 0.6926; 0.1651 0.2485 0.6939; 0.0003 0.1660 0.9415; 0.1655 0.4138 0.9452; 0.0137 0.5086 0.1891; 0.1514 0.7622 0.1885; 0.9992 0.6647 0.4448; 0.1546 0.9148 0.4385; 0.9998 0.4992 0.6978; 0.1559 0.7570 0.6933; 0.0007 0.6658 0.9411; 0.1650 0.9188 0.9438; 0.3312 0.0024 0.1925; 0.5026 0.2421 0.1925; 0.3320 0.1815 0.4374; 0.5170 0.4107 0.4395; 0.3311 0.0000 0.7051; 0.4998 0.2368 0.6889; 0.3323 0.1682 0.9447; 0.4977 0.4148 0.9571; 0.3329 0.4835 0.2014; 0.5014 0.7680 0.1849; 0.3333 0.6788 0.4396; 0.5102 0.9142 0.4415; 0.3217 0.4958 0.6963; 0.5096 0.7545 0.6966; 0.3300 0.6638 0.9784; 0.4899 0.9148 0.9392; 0.6694 0.9985 0.2049; 0.8343 0.2368 0.1887; 0.6707 0.1655 0.4434; 0.8347 0.4154 0.4474; 0.6695 0.9998 0.6928; 0.8344 0.2511 0.6956; 0.6663 0.1766 0.9384; 0.8361 0.4170 0.9531; 0.6560 0.4958 0.1859; 0.8456 0.7571 0.1890; 0.6680 0.6653 0.4504; 0.8354 0.9148 0.4445; 0.6786 0.5050 0.6986; 0.8345 0.7507 0.6960; 0.6678 0.6676 0.9499; 0.8447 0.9128 0.9390"}}, "run_times": ["one phase's search with PET-MAD, and its r²SCAN+rVV10 relaxations in our DFT code (96 atoms): 215 s on 4 vCPUs (AMD EPYC).", "one phase's search with PET-MAD, and its r²SCAN+rVV10 relaxations in our DFT code (96 atoms): 157 s on 8 vCPUs (AMD EPYC).", "one phase's r²SCAN+rVV10 relaxations in our DFT code as a clamped film, with starts and steps from PET-MAD (96 atoms): 362 s on 8 vCPUs (Intel Xeon).", "one route's r²SCAN+rVV10 relaxations and elastic bands in our DFT code, with starts and steps from PET-MAD (96 atoms): 596 s on 8 vCPUs (AMD EPYC 9755).", "r²SCAN+rVV10 single points in our DFT code, with a search for lower electronic states and Bader charges (96 atoms): 553 s on 8 vCPUs (AMD EPYC 9755).", "the phases, bands and saddle relaxed again in r²SCAN, in our DFT code, with steps from PET-MAD (96 atoms): 435 s on 8 vCPUs (AMD EPYC 9755).", "r²SCAN single points in our DFT code, with a search for lower electronic states (96 atoms): 222 s on 8 vCPUs (AMD EPYC 9755).", "the phases, bands and saddle relaxed again in PBEsol, in our DFT code, with steps from PET-MAD (96 atoms): 315 s on 8 vCPUs (AMD EPYC 9755).", "PBEsol single points in our DFT code, with a search for lower electronic states (96 atoms): 46 s on 8 vCPUs (AMD EPYC 9755).", "the phases, bands and saddle relaxed again in LDA, in our DFT code, with steps from PET-MAD (96 atoms): 295 s on 8 vCPUs (AMD EPYC 9755).", "LDA single points in our DFT code, with a search for lower electronic states (96 atoms): 67 s on 8 vCPUs (AMD EPYC 9755).", "HSE06 single points in our DFT code, with a search for lower electronic states (96 atoms): 26 s on one H100."]}